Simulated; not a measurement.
{"formula": "Ti3VNi2", "space_group": "Pmma", "property": "orbital make-up of the electronic states", "method": {"name": "r²SCAN, with Löwdin's projections of the states", "program": "our DFT code", "known_error": "In our tests on 61 crystals, our DFT code and VASP agreed within 0.05 eV on a centre and 1 point on a share nine times in ten, but another choice of orbitals often changes a share by 10 to 60% of itself, and typically moves a centre by 0.1 eV, or by 0.3 for an early metal's d and 0.7 for a metal's p."}, "notes": ["Our DFT code projects the states on free atoms' orbitals, made orthogonal by Löwdin's method, and our own script averages over energy, so counts and shares are approximate.", "A shell's centre is the mean energy of the middle 80% of its filled states, over all its element's atoms, and its marks are the means around their 10% and 90% points. Its count includes its share of the bonds, so a formally empty shell has one too.", "Energies are from the Fermi level, and states are counted down to −12 eV, or −17 for Ti 3d and V 3d. A shell may have gaps between its marks, so its centre is a mean and needn't be a level. Weight in a distant band can pull a mark far out, and the centre too.", "Densities of states are of both spins, and are converged to about 5%, except beside narrow peaks and in dips. Those at the Fermi level are averaged over about 0.1 eV, so beside a steep edge they take in its tail.", "The rest of the states lies in shells that aren't named, such as most elements' outer s, or in no orbital, as between the atoms. Most metals' empty p shells aren't projected on, so their neighbours' counts and shares take in part of that weight.", "The remaining notes are on the crystal's structure and ground state.", "r²SCAN can give a metal moments that are too large, or that the real one lacks, and can choose the wrong order."], "caution": "The crystal's structure or ground state is in some doubt; see the notes after the results.", "structure": {"cell": {"a": 4.242, "b": 8.745, "c": 4.549}, "sites": [["Ti", "2e", 0.25, 0, 0.227], ["Ti", "4k", 0.25, 0.3232, 0.237], ["V", "2f", 0.25, 0.5, 0.7334], ["Ni", "4k", 0.25, 0.1548, 0.6895]], "relaxed_in": "r²SCAN", "starting_structure": "a calculated one from the Alexandria database"}, "values": {"filled_shells": {"Ti 3d": {"electrons_per_atom": 3.0, "centre_eV": -1.87, "lower_mark_eV": -3.8, "upper_mark_eV": -0.3}, "V 3d": {"electrons_per_atom": 4.0, "centre_eV": -1.41, "lower_mark_eV": -2.9, "upper_mark_eV": -0.4}, "Ni 3d": {"electrons_per_atom": 8.8, "centre_eV": -2.53, "lower_mark_eV": -3.6, "upper_mark_eV": -1.4}}, "states_at_the_fermi_level_per_eV_per_atom": 0.86, "mean_states_per_eV_per_atom_in_ranges_from_the_fermi_level": {"−1.5 to 0 eV": 1.04, "−0.3 to 0 eV": 0.89, "0 to 0.3 eV": 0.99, "0 to 1.5 eV": 1.09}, "shares_at_the_fermi_level_percent": {"Ti 3d": 56, "Ni 3d": 17, "V 3d": 12, "the rest": 14}, "states_at_the_fermi_level_per_eV_per_atom_of_its_element": {"Ti 3d": 0.97, "V 3d": 0.63, "Ni 3d": 0.44}}, "ground_state": {"method": "r²SCAN", "program": "our DFT code", "energy_above_hull_meV_per_atom": 30, "magnetic_order": "antiferromagnetic"}, "notes_on_the_results": {"notes": ["Within 1.5 eV of the Fermi level the density of states, per eV and atom and averaged over about 0.1 eV, is highest (1.28) at −1.30 eV. Within 1.5 eV of the Fermi level it is lowest (0.74) at +1.45 eV.", "The remaining notes are on the crystal's structure and ground state.", "The crystal's relaxation began in space group P4/mmm with 6 atoms in the primitive cell, and didn't keep that symmetry.", "Against the structure on which the magnetic orders were first compared, the lowest one's relaxation strains the crystal by up to 4.8% and shifts atoms by up to 0.26 Å."]}, "run_times": {"this_property": ["Our DFT code, r²SCAN single point with density of states (24 atoms, 144 k-points, 1,024-point k-mesh for the density of states, spin-polarised): 3.5 min on 16 vCPUs (AMD EPYC)."]}}